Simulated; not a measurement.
{"formula": "FeAs", "space_group": "P6_3/mmc", "property": "orbital make-up of the electronic states", "method": {"name": "r²SCAN, with Löwdin's projections of the states", "program": "our DFT code", "known_error": "In our tests on 61 crystals, our DFT code and VASP agreed within 0.05 eV on a centre and 1 point on a share nine times in ten, but another choice of orbitals often changes a share by 10 to 60% of itself, and typically moves a centre by 0.1 eV, or by 0.3 for an early metal's d and 0.7 for a metal's p."}, "notes": ["Our DFT code projects the states on free atoms' orbitals, made orthogonal by Löwdin's method, and our own script averages over energy, so counts and shares are approximate.", "A shell's centre is the mean energy of the middle 80% of its filled states, over all its element's atoms, and its marks are the means around their 10% and 90% points. Its count includes its share of the bonds, so a formally empty shell has one too.", "Energies are from the Fermi level, and states are counted down to −12 eV, or −17 for As 4s and As 4p. A shell may have gaps between its marks, so its centre is a mean and needn't be a level. Weight in a distant band can pull a mark far out, and the centre too.", "Densities of states are of both spins, and are converged to about 5%, except beside narrow peaks and in dips. Those at the Fermi level are averaged over about 0.1 eV, so beside a steep edge they take in its tail.", "The rest of the states lies in shells that aren't named, such as most elements' outer s, or in no orbital, as between the atoms. Most metals' empty p shells aren't projected on, so their neighbours' counts and shares take in part of that weight.", "The remaining notes are on the crystal's structure and ground state.", "r²SCAN puts the magnetic metals Cr, Fe and Co too low in energy beside many of their compounds, so one that has been made can seem unstable, most of all where that element is among its competing phases.", "r²SCAN can give a metal moments that are too large, or that the real one lacks, and can choose the wrong order."], "caution": "The crystal's structure or ground state is in some doubt; see the notes after the results.", "values": {"filled_shells": {"Fe 3d": {"electrons_per_atom": 6.7, "centre_eV": -2.9, "lower_mark_eV": -5.0, "upper_mark_eV": -0.7}, "As 4s": {"electrons_per_atom": 1.7, "centre_eV": -11.78, "lower_mark_eV": -13.2, "upper_mark_eV": -7.3}, "As 4p": {"electrons_per_atom": 3.7, "centre_eV": -4.13, "lower_mark_eV": -6.6, "upper_mark_eV": -1.4}}, "states_at_the_fermi_level_per_eV_per_atom": 0.53, "mean_states_per_eV_per_atom_in_ranges_from_the_fermi_level": {"−1.5 to 0 eV": 0.67, "−0.3 to 0 eV": 0.68, "0 to 0.3 eV": 0.53, "0 to 1.5 eV": 0.88}, "shares_at_the_fermi_level_percent": {"Fe 3d": 74, "As 4p": 16, "As 4s": 3, "the rest": 7}, "states_at_the_fermi_level_per_eV_per_atom_of_its_element": {"Fe 3d": 0.78, "As 4s": 0.033, "As 4p": 0.16}}, "structure": {"cell": {"a": 3.715, "c": 5.043}, "sites": [["Fe", "2a", 0, 0, 0], ["As", "2c", "1/3", "2/3", 0.25]], "relaxed_in": "r²SCAN", "starting_structure": "a calculated one from the Open Quantum Materials Database"}, "ground_state": {"method": "r²SCAN", "program": "our DFT code", "energy_above_hull_meV_per_atom": 48, "magnetic_order": "antiferromagnetic"}, "notes_on_the_results": {"notes": ["Within 1.5 eV of the Fermi level the density of states, per eV and atom and averaged over about 0.1 eV, is highest (1.37) at +1.30 eV. Within 1.5 eV of the Fermi level it is lowest (0.44) at −0.65 eV.", "The remaining notes are on the crystal's structure and ground state.", "Another structure of this formula, a measured one (COD 9007667) in space group Pnma, lies 48 meV per atom below the crystal.", "In its magnetic order, a distortion strains the crystal by up to 1.7% and shifts atoms by up to 0.05 Å, which is averaged out in the structure that is given."]}, "run_times": {"this_property": ["Our DFT code, r²SCAN single point with density of states (16 atoms, 210 k-points, 1,170-point k-mesh for the density of states, spin-polarised): 73 s on 16 vCPUs (AMD EPYC)."]}}